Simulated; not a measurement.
{"formula": "BiGa2BO6", "space_group": "C2/c", "property": "electric field gradients and quadrupole couplings", "method": {"name": "r²SCAN", "program": "dft", "known_error": "In our tests on 74 crystals, 83 quadrupole couplings of various elements lay typically 10% from the measured ones, and within 25% four times in five, though small ones can be far off."}, "notes": ["The gradients are for atoms at rest. Vzz is the tensor's principal value of largest size. A coupling is the size of eQVzz/h, for the isotope's tabulated quadrupole moment Q (Stone, IAEA, INDC(NDS)-0833, 2021, and for Bi arXiv:2503.19488). A site's number counts its element's sites in the structure's order. The gradients are calculated with harder PAW data than usual, which can change the gradients at elements other than Bi by about a tenth.", "Spin–orbit coupling is left out, which can move the gradients at and beside Bi. In our tests it moved some heavy elements' by next to nothing, and Bi's in Bi₂Se₃ by over half.", "The remaining notes are on the crystal's structure and ground state.", "With spin–orbit coupling a gap in r²SCAN is usually too narrow, so it needn't be nearer the real one than the gap without."], "caution": "Some of these results are doubtful; see the notes after them.", "structure": {"cell": {"a": 10.525, "b": 8.685, "c": 6.043, "beta": 118.98}, "sites": [["Bi", "4e", 0, 0.1874, 0.25], ["Ga", "8f", 0.2026, 0.4325, 0.1399], ["B", "4e", 0, 0.8187, 0.25], ["O", "8f", 0.0853, 0.2694, 0.9799], ["O", "8f", 0.0987, 0.0841, 0.6978], ["O", "8f", 0.1662, 0.4106, 0.4136]], "relaxed_in": "r²SCAN", "starting_structure": "a calculated one from the Alexandria database"}, "values": {"sites": {"Bi": {"Vzz_1e21_V_per_m2": -24.9, "asymmetry": 0.95, "Vzz_axis": "at 18° to its shortest bond (to O)", "isotope": "209Bi", "quadrupole_coupling_size_MHz": 254, "highest_NQR_line_MHz": 39.1}, "Ga": {"Vzz_1e21_V_per_m2": 9.09, "asymmetry": 0.23, "isotope": "69Ga", "quadrupole_coupling_size_MHz": 37.6, "highest_NQR_line_MHz": 18.9}, "B": {"Vzz_1e21_V_per_m2": -0.21, "asymmetry": 0.43, "isotope": "11B", "quadrupole_coupling_size_MHz": 0.206, "highest_NQR_line_MHz": 0.106}, "O1": {"Vzz_1e21_V_per_m2": 8.06, "asymmetry": 0.67, "isotope": "17O", "quadrupole_coupling_size_MHz": 4.99, "highest_NQR_line_MHz": 1.39}, "O2": {"Vzz_1e21_V_per_m2": 7.59, "asymmetry": 0.12, "isotope": "17O", "quadrupole_coupling_size_MHz": 4.7, "highest_NQR_line_MHz": 1.41}, "O3": {"Vzz_1e21_V_per_m2": -8.41, "asymmetry": 0.5, "isotope": "17O", "quadrupole_coupling_size_MHz": 5.2, "highest_NQR_line_MHz": 1.49}}}, "ground_state": {"method": "r²SCAN", "program": "dft", "energy_above_hull_meV_per_atom": 83, "magnetic_order": "none"}, "notes_on_the_results": {"notes": ["By Löwdin's projections, Bi's p orbital along the axis of Vzz holds 0.48 electrons, and the two across it 0.46 each on average. These counts move charge from anions to cations, so they compare only between sites with like neighbours, and to about 0.03 electron. In our tests an imbalance of under 0.2 electron followed the gradient poorly.", "Where the asymmetry is near 1, Vzz's sign and axis say little.", "The remaining notes are on the crystal's structure and ground state.", "Without spin–orbit coupling, a wide gap in r²SCAN of an oxide of Bi is typically within about 10% of the measured edge of absorption."]}, "run_times": {"this_property": ["r²SCAN single point with electric field gradients (20 atoms, 150 k-points, 800 eV cutoff): 21 s on 16 vCPUs (AMD EPYC).", "r²SCAN single point (20 atoms, 150 k-points): 10 s on 16 vCPUs (AMD EPYC).", "Together these used 8.3 vCPU-minutes."]}}